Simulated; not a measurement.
{"formula": "CsHgMoCl6", "space_group": "P312", "property": "effective masses", "method": {"name": "r²SCAN+U+rVV10 without spin–orbit coupling or phonons, as the bare bands' conductivity masses, averaged over each edge's carriers at 300 K", "program": "The DFT code and BoltzTraP2 26.3.1"}, "notes": ["A carrier's mass is the harmonic mean over directions.", "The distance to the next band is the least at one k-point, among the states within 0.1 eV of the edge.", "The masses are averaged over magnetic domains.", "Spin–orbit coupling on its heavy atoms can change the masses markedly.", "The moments are held in their order, which a real crystal may have lost at 300 K. Another order, even of nearly the same energy, can halve or double a heavy mass.", "Values are capped at 50 mₑ. A heavier mass is only rough, and the interpolation's noise can make it far too light.", "These masses can depend strongly on the U, and with the same U two codes differed by a quarter in one of our tests. Real carriers in such a crystal may hop as small polarons, which are left out.", "The remaining notes are on the crystal's structure and ground state.", "r²SCAN+U+rVV10 can choose the wrong magnetic order, or give one to a crystal that really has none."], "caution": "Some of these results are doubtful; see the notes after them.", "structure": {"cell": {"a": 6.667, "c": 7.716}, "sites": [["Cs", "1a", 0, 0, 0], ["Hg", "1d", "1/3", "2/3", 0.5], ["Mo", "1f", "2/3", "1/3", 0.5], ["Cl", "6l", 0.3747, 0.0237, 0.6871]], "relaxed_in": "r²SCAN+U+rVV10 (U = 2.7 eV on Mo)", "starting_structure": "a calculated one from the Alexandria database"}, "values": {"electron_mass_mₑ": 1.7, "electron_masses_by_direction_mₑ": {"in the ab plane": 1.5, "along c": 2.4}, "electron_density_of_states_mass_mₑ": 1.4, "effective_density_of_conduction_states_at_300_K_per_cm3": 4.3e+19, "distance_to_the_next_conduction_band_of_its_spin_eV": 0.18, "hole_mass_mₑ": 6.8, "hole_masses_by_direction_mₑ": {"in the ab plane": 4.6, "along c": "over 50"}, "hole_density_of_states_mass_mₑ": 9.1, "effective_density_of_valence_states_at_300_K_per_cm3": 6.9e+20, "distance_to_the_next_valence_band_of_its_spin_eV": 0.02}, "ground_state": {"method": "r²SCAN+U+rVV10", "program": "dft", "energy_above_hull_meV_per_atom": 46, "magnetic_order": "antiferromagnetic"}, "notes_on_the_results": {"notes": ["Holes: 4.63 mₑ in the ab plane and 93 along c, with a harmonic mean of 6.78. Their density-of-states mass, with all bands and valleys, is 9.15 mₑ. At the edge's own wavevector, the next band of its spin lies 0.17 eV lower. Among the states within 0.1 eV of the edge, that vertical distance falls to about 0.02 eV.", "The magnetic cell is twice as large as the crystal's primitive cell. That folds the bands, so the next band can be the same one, brought from another wavevector.", "The remaining notes are on the crystal's structure and ground state.", "The gap in r²SCAN+U+rVV10 may be too narrow, but a U on Mo or W can also open a gap in a crystal that is really a metal."], "on_the_method": {"known_error": "We have no test on magnets or on bands as narrow as its holes', whose masses depend strongly on the functional and the U, and whose real carriers often hop as small polarons."}}, "run_times": {"this_property": ["r²SCAN+U+rVV10 single point with band energies, 5 runs (18 atoms, 90 k-points, spin-polarised): from 65 s (bands at 32 k-points) to 9.1 min (bands at 320 k-points) on 16 vCPUs (Intel Xeon), summing to 18 min.", "BoltzTraP2, band interpolation and Boltzmann transport (18 atoms, 10 bands, 213 irreducible k-points): 6 s on 4 vCPUs (AMD EPYC).", "Together these used 4.7 vCPU-hours."]}}